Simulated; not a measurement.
{"material": "amorphous SiO₂/largely crystalline HfO₂ with an oxide layer of 50% Al and 50% Ce, at 10.9×10¹⁴ cations/cm²", "family": "thinner and thicker dipole layers between amorphous silica and largely crystalline hafnia", "design": {"dopant": "Al", "codopant": "Ce", "share": 50, "cations": 12}, "added_cations_1e14_per_cm2": {"Al": 5.44, "Ce": 5.44}, "method": "Learned potentials made this structure. NEP89 quenched the two films, and PET-MAD relaxed them, and then, with every mass set to 25 u, melted the middle of the stack at 5000 K, held it at 3200 K for 4.5 ps, cooled it to 1400 K in 9 ps and then to 100 K, and relaxed it. r²SCAN at 500 eV (PAW, Γ point, dipole correction) then relaxed it for up to 12 steps, towards 0.12 eV/Å. Atoms tagged 0 stayed where the potentials put them, and those tagged 2 moved as one body. The undoped stacks' and crystalline oxides' values were calculated beforehand in the DFT code, with the same PAW files. A threshold shift is the vacuum step of a blank, which is the same stack with a layer of HfO₂, less this stack's. The blank's layer has as many cations as this one. What HSE06 adds to the blank is taken from a blank with eight. No cell was tested for whether bonds still join the silica to the hafnia.", "check_against_measurements": "At this dose the method failed its check. With La, Al and Y, mean shifts from the blank were 0.37 V off, where predicting no shift gives 0.29, though the three came out in the measured order. From the stack with no layer, which wasn't the check's zero, they were 0.20 V off. The measured values were interpolated or scaled from other doses, and the other elements and quantities are unchecked at this one. Measured with Al alone, in other stacks: +40 mV for each 10¹⁴/cm² (Suarez-Segovia et al., IEEE Electron Device Letters), and +0.12 V for 0.56 nm of its oxide (Zheng et al., IEEE Transactions on Electron Devices, 2022). No measured shift was compared for Ce.", "limits": "There is no silicon channel, gate metal or fixed charge, and the layer was put at the interface by hand. The potentials have no explicit long-range electrostatics. PET-MAD's energies favour large dipoles more than r²SCAN's do, so it probably exaggerates differences between layers. The slab's free faces can set its gap. The melt's height is fixed by an assumed volume for each oxide, which the added thickness mostly repeats.", "note": "This is one small glass. Its step scatters from glass to glass by 0.6 to 1.2 V, depending on the layer, so only the mean of many is a prediction. A state's shares are as the DFT code divides it among the atoms, and another division would give other shares.", "zero_of_the_shifts": "The blank only adds HfO₂ to HfO₂, which should shift nothing, yet its vacuum step lies 0.41 ± 0.05 V from that of the stack with no layer, for an unknown cause. So the zero of these shifts is unsure by about that much, and those from the blank were mostly more negative than the measured ones.", "threshold_shift_of_all_cells_V": {"mean": -0.475, "standard_error": 0.065, "cells": 122, "mean_from_the_stack_with_no_layer": -0.058}, "r2SCAN": {"vacuum_step_hafnia_less_silica_eV": -2.001, "slab_gap_eV": 1.725, "highest_filled_state_shares": {"O": 0.92, "Si": 0.01, "Hf": 0.02, "Ce": 0.05, "Al": 0.01}, "lowest_empty_state_shares": {"O": 0.04, "Si": 0.0, "Hf": 0.0, "Ce": 0.95, "Al": 0.0}, "threshold_shift_V": 0.258, "largest_force_left_eV_per_angstrom": 0.061, "dopants": {"Al": {"effective_coordination_number": 4.3, "oxygen_bond_angstrom": 1.801, "share_of_its_oxygens_on_Si": 0.28, "share_of_its_oxygens_on_Hf": 0.52}, "Ce": {"effective_coordination_number": 4.72, "oxygen_bond_angstrom": 2.218, "share_of_its_oxygens_on_Si": 0.25, "share_of_its_oxygens_on_Hf": 0.57}}, "Si_O_Si_bridges": 42, "oxygens_on_one_Si": 12, "O_O_bonds": 0}, "structure_from_the_learned_potentials": {"cell_angstrom": [10.5, 10.5, 30.0], "elements": "O O O O Si O O Si Si Si O O Si O O O O Si Si O O O O O Si Si O Si O O O O O Si Si Si O Si Si Si Si O O O O O O Si O O O O O O O O O O Si Si Si O O Si O O Si O O O Si O O O O O Hf O O Hf O O O O Hf O O O O O O O Hf O Hf O Hf O O Hf O O Hf Hf Hf Hf O Hf Hf O O Hf O O Hf O O O O O O Hf Hf O Hf O O O O O Hf Hf Hf O O Hf O Hf O O Hf O O O O Ce O O O O O Al Al Al O O Ce O O Al Al O O O O O O Ce O Ce Ce Al O Ce O O O", "tags": "101101000001100010010001011001010111111110001101100101011110111010010001211112222122122111112211122211121112211212122121211121121212222212211222111111111111111111111111111111111", "positions_angstrom": [[2.798, 6.819, 10.069], [8.428, 9.501, 7.282], [1.334, 2.533, 9.394], [10.145, 6.996, 12.822], [6.46, 1.243, 5.806], [6.977, 3.668, 11.376], [7.334, 5.438, 5.523], [0.918, 10.482, 6.32], [5.293, 10.36, 8.051], [8.407, 6.592, 5.981], [3.147, 2.494, 5.889], [9.313, 4.578, 12.293], [6.735, 8.148, 10.934], [2.041, 4.934, 5.859], [6.105, 4.55, 7.773], [6.341, 0.931, 7.398], [5.146, 10.452, 9.621], [0.314, 2.493, 8.133], [7.405, 8.448, 7.978], [1.528, 10.484, 9.905], [0.814, 1.424, 7.042], [8.409, 8.034, 5.151], [5.873, 8.886, 7.589], [4.728, 5.125, 10.023], [0.693, 5.272, 6.727], [5.133, 10.433, 11.227], [5.493, 1.456, 11.745], [3.574, 0.929, 5.934], [9.287, 2.164, 8.526], [5.374, 2.732, 9.474], [3.861, 0.274, 7.41], [3.706, 9.915, 11.724], [2.281, 0.068, 5.422], [0.512, 9.505, 9.103], [10.443, 5.326, 16.745], [0.123, 5.538, 12.166], [6.99, 5.1, 13.541], [1.279, 6.611, 9.544], [9.075, 1.17, 9.81], [7.875, 3.97, 12.716], [2.76, 0.321, 12.707], [7.872, 6.982, 7.473], [10.147, 10.115, 5.372], [5.003, 0.852, 5.136], [6.389, 9.549, 11.725], [0.505, 8.022, 9.69], [0.218, 3.897, 7.392], [6.363, 2.353, 10.692], [2.22, 1.62, 11.816], [9.927, 5.966, 5.956], [1.153, 6.205, 7.954], [5.309, 7.628, 10.35], [7.592, 0.254, 5.146], [1.504, 10.012, 13.23], [3.555, 4.084, 7.9], [7.556, 1.335, 10.258], [4.357, 6.274, 12.32], [8.037, 2.596, 13.528], [1.209, 1.431, 10.596], [6.264, 4.364, 6.141], [4.238, 6.482, 10.746], [9.562, 10.191, 9.38], [0.55, 5.587, 10.593], [4.898, 4.13, 8.813], [10.121, 1.545, 11.016], [6.743, 2.852, 5.691], [3.355, 4.049, 6.274], [1.309, 5.313, 13.26], [0.94, 9.397, 7.524], [4.732, 4.597, 5.586], [8.635, 9.6, 5.673], [7.575, 8.452, 9.582], [4.423, 9.451, 23.049], [4.026, 7.607, 17.416], [0.004, 1.468, 17.625], [5.624, 4.256, 20.854], [3.099, 4.836, 15.548], [7.192, 0.705, 24.808], [1.894, 9.449, 22.842], [0.652, 2.451, 24.431], [7.192, 7.707, 24.82], [4.272, 3.977, 13.88], [7.192, 4.2, 24.815], [4.749, 4.205, 24.857], [5.661, 6.292, 16.938], [4.748, 7.699, 24.86], [4.427, 2.453, 23.044], [5.784, 7.767, 20.892], [5.668, 9.491, 18.929], [8.173, 4.198, 21.209], [0.258, 2.964, 20.153], [3.082, 7.739, 21.192], [5.897, 2.452, 24.437], [9.67, 9.451, 23.052], [4.243, 0.732, 19.412], [4.114, 4.489, 17.277], [6.774, 2.499, 20.762], [4.75, 0.704, 24.86], [7.143, 5.96, 22.859], [5.896, 9.451, 24.44], [5.786, 0.689, 20.841], [0.541, 7.78, 21.011], [9.361, 4.158, 19.467], [0.647, 5.952, 24.433], [4.086, 4.237, 19.399], [1.67, 9.442, 20.713], [5.402, 2.525, 19.088], [3.309, 7.702, 23.328], [5.891, 5.952, 24.44], [6.794, 4.605, 16.768], [8.023, 2.517, 19.151], [8.556, 7.703, 23.342], [2.821, 4.208, 21.153], [7.142, 9.453, 22.855], [6.862, 5.985, 20.718], [4.426, 5.954, 23.04], [10.004, 4.205, 24.862], [8.287, 0.647, 21.155], [1.945, 7.705, 24.806], [0.182, 8.277, 15.039], [9.672, 5.955, 23.047], [1.779, 6.053, 20.84], [6.971, 9.453, 20.73], [2.982, 6.042, 19.279], [3.312, 4.203, 23.325], [3.901, 0.957, 17.447], [2.857, 2.773, 15.402], [1.899, 2.454, 22.842], [5.5, 6.018, 19.049], [1.945, 4.199, 24.8], [4.299, 7.758, 19.436], [3.314, 0.702, 23.326], [8.56, 4.204, 23.34], [10.005, 0.703, 24.86], [9.674, 2.455, 23.048], [0.65, 9.449, 24.432], [0.101, 5.648, 19.952], [8.562, 0.703, 23.337], [1.945, 0.7, 24.796], [2.817, 2.438, 19.321], [9.664, 7.52, 19.499], [1.896, 5.958, 22.847], [10.003, 7.7, 24.864], [7.147, 2.458, 22.854], [9.904, 5.801, 15.275], [7.676, 0.656, 14.364], [2.166, 6.695, 15.424], [6.918, 7.815, 16.849], [8.219, 9.189, 19.037], [4.848, 6.098, 15.12], [8.198, 6.021, 19.26], [0.731, 6.696, 14.339], [6.996, 9.363, 17.658], [1.747, 2.232, 20.884], [1.61, 10.196, 16.116], [7.498, 7.25, 12.005], [1.816, 8.264, 16.977], [3.051, 9.448, 19.216], [3.767, 0.825, 13.827], [4.295, 2.319, 14.431], [0.555, 9.942, 14.663], [3.08, 0.746, 21.186], [9.455, 4.302, 17.49], [0.11, 6.774, 17.619], [8.327, 7.74, 21.197], [7.374, 0.427, 16.919], [0.411, 9.172, 18.935], [6.615, 2.638, 17.094], [7.503, 9.009, 14.316], [2.039, 1.839, 17.081], [9.627, 0.734, 19.262], [5.219, 5.39, 13.524], [1.353, 4.492, 16.628], [8.246, 7.192, 14.039], [5.858, 2.024, 15.194], [0.666, 0.651, 20.809], [9.63, 0.447, 14.626]]}, "structure_after_r2SCAN": {"cell_angstrom": [10.5, 10.5, 30.0], "elements": "O O O O Si O O Si Si Si O O Si O O O O Si Si O O O O O Si Si O Si O O O O O Si Si Si O Si Si Si Si O O O O O O Si O O O O O O O O O O Si Si Si O O Si O O Si O O O Si O O O O O Hf O O Hf O O O O Hf O O O O O O O Hf O Hf O Hf O O Hf O O Hf Hf Hf Hf O Hf Hf O O Hf O O Hf O O O O O O Hf Hf O Hf O O O O O Hf Hf Hf O O Hf O Hf O O Hf O O O O Ce O O O O O Al Al Al O O Ce O O Al Al O O O O O O Ce O Ce Ce Al O Ce O O O", "tags": "101101000001100010010001011001010111111110001101100101011110111010010001211112222122122111112211122211121112211212122121211121121212222212211222111111111111111111111111111111111", "positions_angstrom": [[2.732, 6.78, 10.081], [8.428, 9.501, 7.282], [1.325, 2.539, 9.406], [10.07, 7.022, 12.781], [6.46, 1.243, 5.806], [6.898, 3.627, 11.403], [7.334, 5.438, 5.523], [0.918, 10.482, 6.32], [5.293, 10.36, 8.051], [8.407, 6.592, 5.981], [3.147, 2.494, 5.889], [9.162, 4.635, 12.364], [6.646, 8.125, 10.872], [2.041, 4.934, 5.859], [6.105, 4.55, 7.773], [6.341, 0.931, 7.398], [5.125, 10.441, 9.62], [0.314, 2.493, 8.133], [7.405, 8.448, 7.978], [1.492, 10.477, 9.906], [0.814, 1.424, 7.042], [8.409, 8.034, 5.151], [5.873, 8.886, 7.589], [4.703, 5.1, 10.046], [0.693, 5.272, 6.727], [5.056, 10.389, 11.219], [5.42, 1.411, 11.743], [3.574, 0.929, 5.934], [9.287, 2.164, 8.526], [5.353, 2.719, 9.468], [3.861, 0.274, 7.41], [3.621, 9.847, 11.682], [2.281, 0.068, 5.422], [0.482, 9.498, 9.093], [10.142, 5.322, 16.687], [0.015, 5.532, 12.175], [6.796, 5.076, 13.564], [1.218, 6.593, 9.547], [9.047, 1.168, 9.8], [7.737, 3.96, 12.763], [2.64, 0.207, 12.666], [7.872, 6.982, 7.473], [10.147, 10.115, 5.372], [5.003, 0.852, 5.136], [6.289, 9.479, 11.73], [0.461, 8.013, 9.687], [0.218, 3.897, 7.392], [6.313, 2.309, 10.694], [2.161, 1.568, 11.836], [9.927, 5.966, 5.956], [1.153, 6.205, 7.954], [5.234, 7.611, 10.268], [7.592, 0.254, 5.146], [1.35, 9.926, 13.172], [3.555, 4.084, 7.9], [7.528, 1.318, 10.267], [4.295, 6.317, 12.307], [7.915, 2.605, 13.593], [1.17, 1.425, 10.586], [6.264, 4.364, 6.141], [4.184, 6.468, 10.722], [9.535, 10.186, 9.381], [0.472, 5.576, 10.614], [4.898, 4.13, 8.813], [10.088, 1.551, 11.01], [6.743, 2.852, 5.691], [3.355, 4.049, 6.274], [1.154, 5.279, 13.334], [0.94, 9.397, 7.524], [4.732, 4.597, 5.586], [8.635, 9.6, 5.673], [7.552, 8.466, 9.583], [3.861, 9.454, 23.002], [3.605, 7.582, 17.397], [-0.314, 1.435, 17.593], [5.085, 4.292, 20.879], [2.746, 4.788, 15.37], [6.63, 0.708, 24.762], [1.332, 9.452, 22.796], [0.09, 2.455, 24.384], [6.629, 7.71, 24.773], [4.005, 3.926, 13.717], [6.629, 4.203, 24.768], [4.186, 4.208, 24.81], [5.261, 6.201, 16.964], [4.186, 7.702, 24.813], [3.865, 2.457, 22.997], [5.268, 7.774, 20.853], [5.175, 9.504, 18.889], [7.638, 4.201, 21.146], [-0.317, 2.957, 20.066], [2.543, 7.754, 21.136], [5.335, 2.455, 24.391], [9.108, 9.454, 23.005], [3.739, 0.723, 19.412], [3.651, 4.384, 17.231], [6.268, 2.506, 20.733], [4.188, 0.707, 24.813], [6.581, 5.963, 22.813], [5.333, 9.454, 24.394], [5.242, 0.669, 20.828], [0.01, 7.784, 20.972], [8.799, 4.16, 19.348], [0.084, 5.955, 24.387], [3.564, 4.261, 19.404], [1.133, 9.45, 20.643], [4.839, 2.552, 19.211], [2.746, 7.705, 23.282], [5.329, 5.956, 24.394], [6.324, 4.482, 16.925], [7.466, 2.508, 19.062], [7.994, 7.706, 23.295], [2.253, 4.198, 21.085], [6.579, 9.456, 22.809], [6.348, 5.98, 20.683], [3.864, 5.957, 22.994], [9.442, 4.209, 24.815], [7.746, 0.664, 21.092], [1.383, 7.708, 24.76], [0.0, 8.318, 15.041], [9.11, 5.958, 23.001], [1.227, 6.057, 20.788], [6.465, 9.464, 20.688], [2.445, 6.063, 19.231], [2.75, 4.206, 23.279], [3.696, 1.146, 17.411], [2.555, 2.712, 15.235], [1.336, 2.457, 22.796], [4.96, 5.988, 19.054], [1.383, 4.202, 24.753], [3.8, 7.751, 19.42], [2.751, 0.705, 23.279], [7.997, 4.207, 23.294], [9.443, 0.706, 24.813], [9.112, 2.459, 23.001], [0.088, 9.452, 24.386], [-0.469, 5.639, 19.946], [8.0, 0.706, 23.291], [1.383, 0.703, 24.75], [2.257, 2.395, 19.253], [9.153, 7.519, 19.465], [1.333, 5.961, 22.8], [9.44, 7.703, 24.817], [6.585, 2.461, 22.807], [9.652, 5.842, 15.209], [7.506, 0.69, 14.5], [1.897, 6.67, 15.457], [6.444, 7.77, 16.853], [7.72, 9.196, 18.997], [4.537, 5.965, 15.107], [7.662, 6.035, 19.18], [0.526, 6.733, 14.333], [6.507, 9.331, 17.626], [1.172, 2.225, 20.81], [1.397, 10.256, 16.09], [7.396, 7.162, 11.904], [1.462, 8.277, 16.965], [2.545, 9.46, 19.132], [3.615, 0.683, 13.829], [4.012, 2.271, 14.265], [0.396, 9.97, 14.609], [2.525, 0.743, 21.14], [9.115, 4.344, 17.417], [-0.202, 6.749, 17.578], [7.809, 7.735, 21.145], [6.917, 0.378, 16.864], [-0.104, 9.17, 18.9], [5.786, 2.517, 17.119], [7.436, 9.01, 14.313], [1.661, 1.938, 16.984], [9.11, 0.754, 19.156], [5.018, 5.321, 13.505], [1.006, 4.416, 16.508], [8.076, 7.174, 13.907], [5.575, 2.061, 15.07], [0.114, 0.653, 20.745], [9.5, 0.505, 14.65]]}, "run_times": ["melt and quench of 2 cells with the learned potential PET-MAD, 64 runs (177 atoms): 2,208 to 4,843 s each on 4 vCPUs (AMD EPYC, Intel Xeon).", "r²SCAN relaxation, 127 runs (177 atoms): 506 to 12,526 s each on 16 vCPUs (AMD EPYC, Intel Xeon).", "HSE06 single point, 4 runs (177 atoms): 598 to 713 s each on 16 vCPUs (AMD EPYC).", "r²SCAN relaxation, with no result as it passed its time limit: 21,604 s on 16 vCPUs (AMD EPYC)."]}